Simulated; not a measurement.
{"formula": "LaNi4Al", "space_group": "P-6m2", "property": "electric field gradients and quadrupole couplings", "method": {"name": "r²SCAN", "program": "our DFT code", "known_error": "In our tests on 74 crystals, 83 quadrupole couplings of various elements lay typically 10% from the measured ones, and within 25% four times in five, though small ones can be far off."}, "notes": ["The gradients are for atoms at rest. Vzz is the tensor's principal value of largest size. A coupling is the size of eQVzz/h, for the isotope's tabulated quadrupole moment Q (Stone, IAEA, INDC(NDS)-0833, 2021). A site's number counts its element's sites in the structure's order."], "caution": "Some of these results are doubtful; see the notes after them.", "structure": {"cell": {"a": 5.158, "c": 3.836}, "sites": [["La", "1a", 0, 0, 0], ["Ni", "1c", "1/3", "2/3", 0], ["Ni", "3k", 0.497, 0.503, 0.5], ["Al", "1e", "2/3", "1/3", 0]], "relaxed_in": "r²SCAN", "starting_structure": "a calculated one from the Alexandria database"}, "values": {"sites": {"La": {"Vzz_1e21_V_per_m2": 7.56, "asymmetry": 0.0, "isotope": "139La", "quadrupole_coupling_size_MHz": 37.7, "highest_NQR_line_MHz": 8.07}, "Ni1": {"Vzz_1e21_V_per_m2": -1.89, "asymmetry": 0.0, "isotope": "61Ni", "quadrupole_coupling_size_MHz": 7.39, "highest_NQR_line_MHz": 3.69}, "Ni2": {"Vzz_1e21_V_per_m2": -2.8, "asymmetry": 0.43, "isotope": "61Ni", "quadrupole_coupling_size_MHz": 11.0, "highest_NQR_line_MHz": 5.64}, "Al": {"Vzz_1e21_V_per_m2": -3.11, "asymmetry": 0.0, "Vzz_axis": "along c", "isotope": "27Al", "quadrupole_coupling_size_MHz": 11.0, "highest_NQR_line_MHz": 3.31}}}, "ground_state": {"method": "r²SCAN", "program": "our DFT code", "energy_above_hull_meV_per_atom": 53, "magnetic_order": "none"}, "notes_on_the_results": {"notes": ["By Löwdin's projections, Al's p orbital along the axis of Vzz holds 0.93 electrons, and the two across it 0.78 each on average. These counts move charge from anions to cations, so they compare only between sites with like neighbours, and to about 0.03 electron. In our tests an imbalance of under 0.2 electron followed the gradient poorly.", "The gradient at Ni1 and Ni2 is less sure than the known error says. In our repeats of gradients over 0.3 × 10²¹ V/m² that passed our other checks, our DFT code's and VASP's sizes differed by over a quarter at 17 of 48 sites of Ni and 12 of 44 of Ir, against 4% of all others.", "At La, Ni1 and Ni2, a coarser mesh of k-points may change the gradient by up to a quarter, or by 0.04 × 10²¹ V/m² where it is small.", "The remaining notes are on the crystal's structure and ground state.", "The crystal lies 53 meV per atom above another structure of this formula, one from the Materials Project in space group Cmmm."]}, "run_times": {"this_property": ["Our DFT code, r²SCAN single point with electric field gradients, 2 runs (6 atoms): 69 s (2,499 k-points) and 2.0 min (5,376 k-points) on 4 vCPUs (Intel Xeon).", "Our DFT code, r²SCAN single point (6 atoms, 1,300 k-points): 44 s on 4 vCPUs (Intel Xeon).", "Together these used 16 vCPU-minutes."]}}